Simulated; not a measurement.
{"formula": "Ba3CeFe2O8", "space_group": "P-3m1", "property": "altermagnetism and spin splitting", "method": {"name": "r²SCAN+U (U = 1 eV on Ce and 2.5 eV on Fe)", "program": "dft", "known_error": "Its classing of a given order agreed with a second analysis for all 137 antiferromagnets in our tests, so it is as sure as the calculated order and structure."}, "notes": ["The remaining notes are on the crystal's structure and ground state.", "In our tests on oxides, the gap in r²SCAN with a U missed measured ones by 0.5 eV on average, and was about as often too wide as too narrow.", "r²SCAN+U can choose the wrong magnetic order, or give one to a crystal that really has none."], "structure": {"cell": {"a": 6.012, "c": 7.585}, "sites": [["Ba", "1a", 0, 0, 0], ["Ba", "2d", "1/3", "2/3", 0.34], ["Ce", "1b", 0, 0, 0.5], ["Fe", "2d", "1/3", "2/3", 0.7904], ["O", "2d", "1/3", "2/3", 0.0266], ["O", "6i", 0.1687, 0.8313, 0.6814]], "relaxed_in": "r²SCAN+U (U = 1 eV on Ce and 2.5 eV on Fe)", "starting_structure": "a calculated one from the Alexandria database"}, "values": {"is_altermagnet": false, "largest_spin_moment_within_a_sphere_μB": 3.62}, "ground_state": {"method": "r²SCAN+U", "program": "dft", "energy_above_hull_meV_per_atom": 67, "magnetic_order": "antiferromagnetic"}, "notes_on_the_results": {"notes": ["In the calculated order, spins are opposed in 2/3 of the Fe–Fe pairs at 4.71 Å and in 2/3 at 5.61 Å. The real crystal's pattern can be another.", "It isn't an altermagnet, since a translation takes one spin's atoms to the other's, which makes the two spins' bands the same at every k-point. None of the orders that were searched is one."]}}